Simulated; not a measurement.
{"formula": "Sc2MnGa8", "space_group": "P4/mmm", "property": "relaxed structure and formation energy", "method": {"name": "r²SCAN", "program": "dft", "known_error": "On magnetic metals in our tests, it missed measured formation enthalpies by 0.08 eV per atom and volumes by 2% on average. Its competing phases and elements may have used any of our builds. Put on one zero, their energies agreed within 0.13 meV per atom in nine of ten, but about one magnetic run in fifty ended in another state."}, "notes": ["A learned potential took the relaxation's first steps, and DFT finished it. No distortion of lower symmetry was looked for, except any that an order of spins or orbitals brings, so the crystal may be unstable against one.", "The hull is built from a list of measured and predicted phases of these elements, in the same method. Most of those were relaxed by a learned potential and then loosely by DFT, which in a few left the potential's cell as it was.", "In our tests the cohesive energies of 22 transition metals missed by 0.4 eV per atom on average, and a compound carries its elements' errors in proportion.", "The states at the Fermi level are averaged over about 0.1 eV.", "A label such as Ga1 counts that element's sites, in the structure's order.", "The formation energy is relative to hcp Sc (ferromagnetic in r²SCAN, unlike the real metal; the moments lower that metal by about 40 meV per Sc atom), antiferromagnetic δ-Mn (lower in r²SCAN than its usual form) and α-Ga.", "Our list of phases has no other structure of this formula, so none was compared.", "r²SCAN can give a metal moments that are too large, or that the real one lacks, and can choose the wrong order."], "values": {"formation_energy_eV_per_atom": -0.415, "energy_above_hull_meV_per_atom": 8, "cohesive_energy_eV_per_atom": 3.51, "band_gap_eV": 0.0, "states_at_fermi_level_per_eV_per_atom": 0.35, "unenhanced_sommerfeld_coefficient_mJ_per_K2_per_mol_of_atoms": 0.83, "density_g_per_cm3": 6.34, "volume_Å3_per_atom": 16.72, "magnetic_order": "antiferromagnetic", "kind_of_order_is_decided_in_this_method": true, "net_moment_μB_per_formula_unit": 0.0, "dimensions_of_bonding": 3, "is_polar": false, "nearest_neighbours_Å": {"Mn–Ga": 2.51, "Ga–Ga": 2.84, "Sc–Ga": 2.87}, "neighbours": {"Sc": "12 Ga (4 at 2.87, 4 at 2.88 and 4 at 2.89 Å) [cuboctahedron]", "Mn": "8 Ga at 2.51 Å [cube]", "Ga1": "4 Sc at 2.87 Å and 8 Ga (4 at 2.89 and 4 at 2.91 Å) [cuboctahedron]", "Ga2": "8 Ga (4 at 2.84 and 4 at 2.91 Å) and 4 Sc at 2.89 Å [cuboctahedron]", "Ga3": "2 Mn at 2.51 Å (109° apart), 7 Ga (2 at 2.84, 4 at 2.89 and 1 at 2.91 Å) and 2 Sc at 2.88 Å"}, "shortest_distances_of_other_pairs_Å": {"Sc–Mn": 3.49}, "lowest_mixture_of_other_formulas": [{"formula": "ScGa3", "space_group": "Pm-3m", "share_of_atoms": 0.727, "formation_energy_eV_per_atom": -0.513, "structure_is_from": "the Materials Project"}, {"formula": "MnGa4", "space_group": "Im-3m", "share_of_atoms": 0.151, "formation_energy_eV_per_atom": -0.14, "structure_is_from": "the Materials Project"}, {"formula": "MnGa", "space_group": "P4/mmm", "share_of_atoms": 0.121, "formation_energy_eV_per_atom": -0.236, "structure_is_from": "the Materials Project"}], "energy_above_that_mixture_meV_per_atom": 8}, "structure": {"cell": {"a": 4.085, "c": 11.018}, "sites": [["Sc", "2g", 0, 0, 0.3165], ["Mn", "1a", 0, 0, 0], ["Ga", "2e", 0, 0.5, 0.5], ["Ga", "2h", 0.5, 0.5, 0.3113], ["Ga", "4i", 0, 0.5, 0.1322]], "relaxed_in": "r²SCAN", "before_relaxation": {"source": "a calculated one, made by putting other elements into a structure from the Materials Project or the Crystallography Open Database and relaxing it with the learned potential PET-OMat", "space_group": "P4/mmm", "cell": {"a": 4.165, "c": 10.913}, "sites": [["Sc", "2g", 0, 0, 0.3114], ["Mn", "1a", 0, 0, 0], ["Ga", "2e", 0, 0.5, 0.5], ["Ga", "2h", 0.5, 0.5, 0.3113], ["Ga", "4i", 0, 0.5, 0.1261]]}}, "notes_on_the_results": {"notes": ["The relaxed crystal is itself among the listed phases, one from Alexandria."]}, "run_times": {"relaxation_and_ground_state": ["r²SCAN single point, 3 runs (11 atoms): from 8 s (64 k-points, spin-polarised) to 19 s (256 k-points, spin-polarised, light settings) on 4 vCPUs (AMD EPYC), summing to 38 s.", "r²SCAN single point, 7 runs (spin-polarised): from 10 s (11 atoms, 486 k-points) to 25 s (22 atoms, 288 k-points) on 16 vCPUs (AMD EPYC), summing to 1.7 min.", "r²SCAN relaxation, 3 runs (spin-polarised): from 13 s (11 atoms, 196 k-points, 5 steps) to 44 s (22 atoms, 288 k-points, 4 steps) on 16 vCPUs (AMD EPYC), summing to 75 s.", "r²SCAN single point (22 atoms, 288 k-points, spin-polarised): 2.2 min on 16 vCPUs (AMD EPYC).", "r²SCAN relaxation (22 atoms, 288 k-points, spin-polarised, 4 steps): 4.8 min on 32 vCPUs (AMD EPYC).", "r²SCAN single point with band energies (22 atoms, 288 k-points, bands at 77 k-points, spin-polarised): 46 s on 16 vCPUs (AMD EPYC).", "Together these used 4.2 vCPU-hours."]}}